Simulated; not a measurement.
{"formula": "Ba4B11O20F", "space_group": "Cmc2_1", "property": "relaxed structure and ground state", "method": {"name": "r²SCAN", "program": "dft", "in_general": "The crystal is relaxed with density functional theory in a plane-wave PAW code, using r²SCAN, a meta-GGA functional, with spin. DFT starts from a learned potential's guess (PET-MAD or PET-OMat) where that lies near the starting structure, and from the starting structure too where the guess goes far. A few collinear magnetic orders are tried wherever a moment survives, and the relaxation keeps the starting symmetry unless such an order lowers it. All this is at 0 K, for perfectly ordered crystals, without zero-point energy, spin–orbit coupling, a Hubbard U or long-range dispersion forces."}, "values": {"volume_Å3_per_atom": 12.14, "density_g_per_cm3": 3.83, "formation_energy_eV_per_atom": -2.901, "cohesive_energy_eV_per_atom": 6.62, "band_gap_eV": 5.59, "least_direct_gap_eV": 5.59, "magnetic_order": "none"}, "structure": {"cell": {"a": 18.841, "b": 10.727, "c": 8.648}, "sites": [["Ba", "4a", 0, 0.0845, 0], ["Ba", "4a", 0, 0.3283, 0.3689], ["Ba", "8b", 0.1728, 0.2519, 0.7037], ["B", "4a", 0, 0.3279, 0.7795], ["B", "8b", 0.0652, 0.4167, 0.0112], ["B", "8b", 0.148, 0.2536, 0.1033], ["B", "8b", 0.1627, 0.0993, 0.3143], ["B", "8b", 0.1798, 0.032, 0.0493], ["B", "8b", 0.19, 0.4671, 0.0295], ["O", "4a", 0, 0.2421, 0.6663], ["O", "4a", 0, 0.4761, 0.0544], ["O", "8b", 0.063, 0.369, 0.8481], ["O", "8b", 0.08, 0.3129, 0.1144], ["O", "8b", 0.1224, 0.4878, 0.5188], ["O", "8b", 0.1425, 0.1435, 0.0029], ["O", "8b", 0.1535, 0.0794, 0.4688], ["O", "8b", 0.1652, 0.0014, 0.214], ["O", "8b", 0.1713, 0.2185, 0.262], ["O", "8b", 0.203, 0.3409, 0.0395], ["O", "8b", 0.2434, 0.4471, 0.5291], ["F", "4a", 0, 0.0888, 0.2957]], "relaxed_in": "r²SCAN", "starting_structure": "a measured one from the Crystallography Open Database", "before_relaxation": {"space_group": "Cmc2_1", "cell": {"a": 18.811, "b": 10.715, "c": 8.603}, "sites": [["Ba", "4a", 0, 0.0865, 0], ["Ba", "4a", 0, 0.3266, 0.3717], ["Ba", "8b", 0.1743, 0.2508, 0.7132], ["B", "4a", 0, 0.3301, 0.7835], ["B", "8b", 0.0645, 0.4166, 0.0134], ["B", "8b", 0.1469, 0.2542, 0.1118], ["B", "8b", 0.1617, 0.0993, 0.3238], ["B", "8b", 0.1805, 0.0322, 0.059], ["B", "8b", 0.1903, 0.4664, 0.0361], ["O", "4a", 0, 0.2413, 0.6697], ["O", "4a", 0, 0.4785, 0.0554], ["O", "8b", 0.0621, 0.3686, 0.8509], ["O", "8b", 0.079, 0.3133, 0.1162], ["O", "8b", 0.1223, 0.4896, 0.5211], ["O", "8b", 0.143, 0.1431, 0.0106], ["O", "8b", 0.1534, 0.0794, 0.4788], ["O", "8b", 0.1665, 0.0025, 0.2238], ["O", "8b", 0.168, 0.2201, 0.2725], ["O", "8b", 0.2033, 0.3413, 0.0495], ["O", "8b", 0.2431, 0.4474, 0.5357], ["F", "4a", 0, 0.0881, 0.2976]]}}, "measured": ["Measured at an unlisted temperature: a = 18.811 Å, b = 10.715 Å and c = 8.603 Å (Wu et al., Journal of the American Chemical Society, 2013; COD 4119492). The relaxed volume is 0.8% larger. In the measured cell, the relaxed fractional coordinates put every atom within 0.08 Å of its measured place."], "notes_on_the_results": {"notes": ["Relaxed Ba₄B₁₁O₂₀F: space group Cmc2_1, 72 atoms in the primitive cell, 12.14 Å³ per atom, 3.83 g/cm³", "Neighbours: Ba1 has 2 F at 2.56 Å and 7 O at 2.76 to 3.39 Å [2 more O at 3.53 Å]. Ba2 has 7 O (4 at 2.64 to 2.73 and 3 at 3.15 Å) and 1 F at 2.65 Å [4 more O at 3.46 to 3.56 Å]. Ba3 has 10 O at 2.72 to 3.27 Å [3 more O at 3.84 to 3.93 Å]. B1, B4 and B6 have 3 O at 1.34 to 1.40 Å. B2, B3 and B5 have 4 O at 1.43 to 1.50 Å. O1 has 1 B at 1.34 Å and 4 Ba (1 at 2.73, 2 at 3.27 and 1 at 3.34 Å). O2 and O4 have 2 B at 1.43 to 1.45 Å (118° apart) and 2 Ba (1 at 2.64 to 2.67 and 1 at 3.04 to 3.15 Å). O3, O7, O8, O9 and O11 have 2 B at 1.36 to 1.50 Å (116 to 128° apart) and 1 Ba at 2.72 to 3.00 Å. O5 and O10 have 2 B at 1.37 to 1.50 Å (116 to 121° apart) and 2 Ba at 2.91 to 3.15 Å. O6 has 2 B at 1.44 and 1.47 Å (118° apart) and 2 Ba at 2.76 and 2.89 Å. F has 3 Ba (2 at 2.56 and 1 at 2.65 Å). The shortest Ba–B distance is 3.23 Å.", "DFT ends in this structure both from the starting structure and from a learned potential's guess.", "Formation energy: −2.901 eV per atom, from bcc Ba (space group Im-3m), α-rhombohedral B (space group R-3m), O₂ molecules and F₂ molecules.", "Magnetism: no moments survive from a start with parallel spins.", "Band gap (r²SCAN): 5.59 eV, direct, at Γ. The valence bands are as high at a point near k = (0.08, 0.06, 0.28), to within 0.01 eV. Here k is in the reciprocal axes of the conventional cell."]}, "run_times": {"this_calculation": ["The learned potential PET-MAD, first guess at the structure, which DFT may not use (72 atoms): 32 s on 4 vCPUs (AMD EPYC).", "r²SCAN single point, 3 runs (72 atoms): from 27 s (16 k-points, spin-polarised) to 45 s (48 k-points) on 16 vCPUs (AMD EPYC), summing to 1.7 min.", "r²SCAN relaxation, 2 runs (72 atoms): 22 s (8 k-points, 6 steps) and 41 s (16 k-points, 7 steps) on 16 vCPUs (AMD EPYC).", "r²SCAN single point with band energies, 2 runs (72 atoms, 16 k-points): 31 s (bands at 11 k-points) and 67 s (bands at 40 k-points) on 16 vCPUs (AMD EPYC).", "Together these used 72 vCPU-minutes."]}}